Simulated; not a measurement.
{"formula": "RbUSeS", "space_group": "R3m", "property": "plasma frequency and Fermi velocity", "method": {"name": "r²SCAN+rVV10", "program": "The DFT code and BoltzTraP2 26.3.1", "known_error": "In our tests on 28 metals, its plasma frequencies missed the measured ones by 13% in the median and were mostly too high, most of all in the magnets Fe and FeSn, at 1.7 and 2.6 times the measured."}, "notes": ["BoltzTraP2 interpolated the bands from 4336 irreducible k-points. The sums over the Fermi surface are at 300 K, without spin–orbit coupling. The plasma frequency is Drude's, unscreened. All electrons are taken to have one mean free path λ, which isn't calculated. Correlations that make electrons heavier are left out.", "In reality an actinide's 5f bands are much changed by spin–orbit coupling and by correlation, which are left out, so these figures are only a rough guide wherever those bands reach the Fermi level.", "These are the figures of the magnetic order that is given, and can change much with that order.", "The remaining notes are on the crystal's structure and ground state.", "A partly filled 5f shell has several states in r²SCAN, and a calculation can end in one that is up to 0.1 eV per atom above the lowest, with another gap and another ranking of the magnetic orders.", "The ground state's moments on uranium are the spins alone, without the orbital moments that spin–orbit coupling brings. The real moments on uranium, and their order, may be quite different, or they may vanish.", "r²SCAN puts the filled 5f levels of uranium too high and the empty ones too low, which can close a gap, and then makes its magnetic order unreliable.", "r²SCAN+rVV10 can give a metal moments that are too large, or that the real one lacks, and can choose the wrong order."], "caution": "Some of these results are doubtful; see the notes after them.", "structure": {"cell": {"a": 4.173, "c": 23.883}, "sites": [["Rb", "3a", 0, 0, 0], ["U", "3a", 0, 0, 0.1742], ["Se", "3a", 0, 0, 0.7697], ["S", "3a", 0, 0, 0.5708]], "relaxed_in": "r²SCAN+rVV10", "starting_structure": "a calculated one from the Alexandria database"}, "values": {"plasma_frequency_eV": 0.85, "rms_fermi_velocity_1e5_m_per_s": 3.15, "resistivity_times_mean_free_path_1e-16_ohm_m2": 242, "lowest_plasma_frequency_eV": 0.21, "highest_plasma_frequency_eV": 1.03, "resistivity_times_mean_free_path_along_best_axis_1e-16_ohm_m2": 166, "resistivity_times_mean_free_path_along_worst_axis_1e-16_ohm_m2": null, "spin_polarisation_of_current_percent": 100}, "ground_state": {"method": "r²SCAN+rVV10", "program": "dft", "energy_above_hull_meV_per_atom": 25, "magnetic_order": "ferromagnetic", "kind_of_order_is_decided_in_this_method": false}, "notes_on_the_results": {"notes": ["The plasma frequency is 1.03 eV in the ab plane and 0.21 along c, with a root mean square of 0.85.", "The resistivity times λ is 166 × 10⁻¹⁶ Ω m² in the ab plane and 2700 along c, with a harmonic mean of 242. A product of over 999 isn't given as a value, since it is only rough, and the k-mesh's noise can make it far too low.", "The mean plasma frequency is 0.85 eV for the majority spin and 0.00 eV for the minority spin, which add in squares. In these sums the two spins have 0.08 and 0.00 states per eV and atom. With one relaxation time, the current's spin polarisation is 100%, in favour of the majority spin.", "In this method it has few carriers, whose number rests on a slight overlap of the bands, so these figures are only rough.", "The remaining notes are on the crystal's structure and ground state.", "The magnetic order is undecided, since the lowest states are too close to rank with confidence.", "The ground state's bands, in r²SCAN+rVV10, touch or overlap only slightly, and that functional can close a real gap.", "Spin–orbit coupling takes the ground state's density of states at the Fermi level from 0.10 to 0.13 per eV per atom."]}, "run_times": {"this_property": ["r²SCAN+rVV10 single point with band energies, 11 runs (4 atoms, 2,048 k-points, spin-polarised): from 55 s (bands at 320 k-points) to 3.0 min (bands at 1,445 k-points) on 16 vCPUs, summing to 21 min.", "BoltzTraP2, band interpolation and Boltzmann transport, 4 runs (4 atoms, 5 bands): from 3 s (213 irreducible k-points) to 19 s (1,513 irreducible k-points) on 4 vCPUs (AMD EPYC), summing to 32 s.", "BoltzTraP2, band interpolation and Boltzmann transport (4 atoms, 5 bands, 4,336 irreducible k-points): 75 s on 32 vCPUs (Intel Xeon).", "Together these used 6.3 vCPU-hours."]}}